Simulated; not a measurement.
{"formula": "Mg2Te3O8", "space_group": "C2/c", "property": "lattice thermal conductivity", "of": {"temperature_K": 600}, "method": {"name": "the phonons' Boltzmann equation with three-phonon, four-phonon and isotope scattering, and wave-like tunnelling between branches, on forces from r²SCAN", "program": "The DFT code, phono3py 4.13 and FourPhonon 1.3, with our own scripts for the force constants", "known_error": "In our test of r²SCAN near 300 K on 7 crystals with such strongly damped phonons, it was typically a factor of 1.4 from the measured value, and mostly too low."}, "notes": ["The crystal is taken as perfectly ordered, and any mixing of its elements on one kind of site, as in a solid solution, would usually lower the conductivity, and greatly if their masses differ widely.", "The conductivity is a mean over directions, for the perfect lattice as it is at 0 K, whether or not that survives to this temperature.", "The force constants were fitted to the forces in 70 randomly displaced supercells, with Born charges found by perturbation theory with r²SCAN.", "The strongest bonds set the cubic forces' share, which says little of a loosely held atom.", "The carriers' medians are weighted by the heat that each mode carries, and that of the free path needn't be the product of the other two. These medians follow whichever modes still carry the heat, so more scattering can raise them.", "Branches are counted from the lowest at each wavevector.", "The phonons' mesh has 270 wavevectors, and a listed mode's share of the heat is that of all its equivalent wavevectors together. The modes nearest Γ also stand for the longer waves that the mesh misses, so their shares, and those of the lowest frequencies, depend on the mesh.", "Tunnelling between branches is in the conductivity, and is left out of the shares of the heat and of the medians.", "The grains' walls are taken to scatter every phonon. The values by axis within one grain have the bulk crystal's tunnelling.", "An element's sites are numbered in the order in which the structure lists them.", "Wavevectors q are in the reciprocal axes of the conventional cell.", "The values leave out spin–orbit coupling.", "The remaining notes are on the crystal's structure and ground state.", "The gap in r²SCAN is typically 20 to 30% too narrow, by our tests."], "caution": "Some of these results are doubtful; see the notes after them.", "structure": {"cell": {"a": 12.64, "b": 5.232, "c": 11.616, "beta": 98.52}, "sites": [["Mg", "8f", 0.2322, 0.1917, 0.3528], ["Te", "4e", 0, 0.8405, 0.25], ["Te", "8f", 0.1366, 0.1881, 0.0568], ["O", "8f", 0.0804, 0.0659, 0.3528], ["O", "8f", 0.1143, 0.1334, 0.636], ["O", "8f", 0.2005, 0.3544, 0.1926], ["O", "8f", 0.2369, 0.4916, 0.9733]], "relaxed_in": "r²SCAN", "starting_structure": "a calculated one from the Materials Project"}, "values": {"conductivity_W_per_m_K": 1.8, "conductivity_by_axis_W_per_m_K": {"a": 2.0, "b": 1.5, "c": 2.1}, "principal_conductivities_W_per_m_K": [1.5, 1.6, 2.4], "isotopically_pure_conductivity_W_per_m_K": 1.8, "conductivity_in_100_nm_grains_W_per_m_K": 1.6, "conductivity_by_axis_within_one_100_nm_grain_W_per_m_K": {"a": 1.8, "b": 1.3, "c": 1.9}, "frequency_below_which_heat_is_carried_in_100_nm_grains_cm-1": {"50%": 54, "90%": 306}, "percent_of_heat_by_the_lowest_three_branches_in_100_nm_grains": 59, "lattice_thermal_diffusivity_mm2_per_s": 0.7, "isochoric_heat_capacity_MJ_per_m3_K": 2.62, "heat_carriers": {"median_free_path_nm": 12, "median_speed_km_per_s": 2.3, "median_lifetime_ps": 4.7, "percent_of_heat_capacity_that_carries_half_the_heat": 0.7}, "frequency_below_which_heat_is_carried_cm-1": {"50%": 47, "90%": 268}, "percent_of_heat_by_frequency_cm-1": {"0 to 100": 79, "100 to 200": 8, "200 to 300": 4, "300 to 400": 3, "400 to 500": 1, "500 to 600": 2, "over 600": 3}, "percent_of_heat_by_branch": {"1": 20, "2": 25, "3": 20, "4": 4, "5": 6, "6": 3, "7 to 78": 22}, "modes_that_carry_the_most_heat": [{"branch": 3, "at": "q = (0, 1/9, 0)", "equivalent_wavevectors": 2, "frequency_cm-1": 32, "speed_km_per_s": 4.1, "lifetime_ps": 16, "percent_of_heat": 3.2}, {"branch": 2, "at": "q = (0, 0, 1/5)", "equivalent_wavevectors": 2, "frequency_cm-1": 17, "speed_km_per_s": 2.9, "lifetime_ps": 38, "percent_of_heat": 2.8}, {"branch": 2, "at": "q = (0, 1/9, 1/5)", "equivalent_wavevectors": 4, "frequency_cm-1": 28, "speed_km_per_s": 3.0, "lifetime_ps": 15, "percent_of_heat": 2.6}, {"branch": 3, "at": "q = (0, 0, 1/5)", "equivalent_wavevectors": 2, "frequency_cm-1": 27, "speed_km_per_s": 4.5, "lifetime_ps": 14, "percent_of_heat": 2.4}, {"branch": 1, "at": "q = (0, 1/9, 1/5)", "equivalent_wavevectors": 4, "frequency_cm-1": 23, "speed_km_per_s": 2.5, "lifetime_ps": 19, "percent_of_heat": 2.3}, {"branch": 3, "at": "q = (0, 1/9, 1/5)", "equivalent_wavevectors": 4, "frequency_cm-1": 37, "speed_km_per_s": 3.7, "lifetime_ps": 8.2, "percent_of_heat": 2.2}, {"branch": 2, "at": "q = (1/3, 0, 0)", "equivalent_wavevectors": 2, "frequency_cm-1": 27, "speed_km_per_s": 3.3, "lifetime_ps": 13, "percent_of_heat": 2.2}, {"branch": 1, "at": "q = (0, 1/9, 0)", "equivalent_wavevectors": 2, "frequency_cm-1": 15, "speed_km_per_s": 2.1, "lifetime_ps": 35, "percent_of_heat": 1.9}], "heat_capacity_weighted_anharmonic_linewidth_percent_of_frequency": 5.2, "cubic_forces_at_classical_thermal_displacements_percent_of_harmonic": 21, "four_phonon_percent_of_heat_carrying_phonons_scattering": 13, "tunnelling_percent_of_conductivity": 32}, "ground_state": {"method": "r²SCAN", "program": "dft", "energy_above_hull_meV_per_atom": 0, "magnetic_order": "none"}, "notes_on_the_results": {"notes": ["The direction of the lowest principal value lies along b.", "The conductivity would be 10% higher without four-phonon scattering, and unchanged in the relaxation-time approximation.", "Our own correction for the longest sound waves, which phono3py's mesh samples poorly, gives 10% of the conductivity.", "Tunnelling isn't calculated again for the mean values without four-phonon scattering, with one isotope of each element and in grains, but is held at 0.59 W/(m K).", "By the fitted force constants, the lowest optical mode at Γ is 63 cm⁻¹, moving the atoms mostly along b, with 73% of its kinetic energy on Te (40% on Te1 and 33% on Te2) and 20% on O; and the lowest mode of the waves that double the cell, at the zone-boundary point q = (1, 0, 0), is 34 cm⁻¹, with 67% of its kinetic energy on Te (55% on Te2 and 12% on Te1) and 24% on O. Under 40 cm⁻¹ the fit can be off by tens of cm⁻¹, and can hide a weak instability.", "At 600 K its phonons are strongly damped. Heat then also shifts their frequencies, which is left out, and can change the value by a third or more.", "A separate calculation of its harmonic spectrum, by frozen waves, found no imaginary mode at its own wavevectors."]}, "run_times": {"this_property": ["Drawing of randomly displaced supercells: 3 s on 4 vCPUs (AMD EPYC).", "r²SCAN single point, 72 runs: from 8 s (78 atoms, 3 k-points) to 44 s (130 atoms, 6 k-points) on 16 vCPUs (AMD EPYC), summing to 20 min.", "r²SCAN single point, 2 runs (78 atoms, 2 k-points): 17 s each on 4 vCPUs (AMD EPYC).", "r²SCAN DFPT permittivity and Born charges with their ground state (26 atoms, 24 k-points, further k-points of its own for the field's response): 88 s on 4 vCPUs (Intel Xeon).", "phono3py and FourPhonon, phonon Boltzmann transport with three-phonon scattering and randomly sampled four-phonon processes, after a fit of force constants to given forces (26 atoms, 270 three-phonon q-points): 9.1 min on 16 vCPUs (AMD EPYC).", "Together these used 8.0 vCPU-hours."]}}